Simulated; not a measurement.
{"formula": "Mo3Se4S2", "space_group": "P3m1", "property": "phonon spectrum", "method": {"name": "harmonic phonons by finite displacements in r²SCAN+rVV10", "program": "Our DFT code for the forces and phonopy 4.13 for the interpolation, with our own scripts for the force constants and sums", "known_error": "In our tests of r²SCAN, 11 of 136 crystals with a measured structure had an imaginary mode, and in 7 crystals whose lowest mode was at 20i to 73i cm⁻¹, VASP's lay within 9 cm⁻¹ of it."}, "notes": ["The force constants are from frozen waves at 4 distinct wavevectors, on a superlattice that is at least 6 Å across.", "The LO–TO splitting is from Born charges and ε∞ found by perturbation theory in our DFT code with r²SCAN.", "The optical frequencies at Γ are without the shift of the longitudinal modes.", "The zone's boundary is listed only where a wave doubles the cell.", "The dispersion's lines are in the reciprocal axes of the conventional cell, and run from Γ up to the wave that doubles the primitive cell. A point with * is interpolated, which is least sure for the lowest branches, and can make a real mode imaginary. At ζ = 0 the longitudinal modes have their shift for that direction. On a superlattice under 10 Å across, a low mode with * can be off by half or more, as one was in our test of HfVGe.", "A negative frequency is an imaginary one."], "caution": "Some of these results are doubtful; see the notes after them.", "values": {"has_imaginary_modes": true, "most_imaginary_frequency_cm-1": -11, "most_imaginary_at": "A", "highest_frequency_cm-1": 458, "optical_frequencies_at_gamma_cm-1": [5, 5, 22, 22, 35, 41, 170, 170, 171, 171, 245, 247, 275, 275, 291, 291, 291, 291, 358, 359, 368, 368, 408, 457], "highest_longitudinal_frequency_at_gamma_cm-1": 458, "frequencies_at_zone_boundary_cm-1": {"A": [-11, -11, 14, 14, 19, 21, 21, 24, 45, 170, 170, 171, 171, 245, 247, 275, 275, 291, 291, 291, 291, 358, 359, 368, 368, 408, 458], "M": [112, 114, 140, 144, 150, 161, 163, 165, 188, 189, 209, 212, 226, 228, 229, 288, 288, 292, 302, 302, 304, 304, 317, 342, 344, 367, 396], "L": [112, 114, 140, 144, 150, 161, 163, 165, 188, 189, 209, 212, 226, 228, 229, 288, 288, 292, 302, 302, 304, 304, 317, 342, 344, 367, 396]}, "dispersion_cm-1": {"(ζ, 0, 0)": {"ζ = 0": [0, 0, 0, 5, 5, 23, 23, 35, 41, 170, 170, 171, 171, 245, 247, 275, 275, 291, 291, 291, 294, 358, 359, 368, 368, 408, 457], "ζ = 1/4*": [78, 81, 86, 88, 100, 102, 123, 125, 158, 179, 180, 198, 200, 226, 227, 284, 290, 290, 303, 304, 305, 332, 332, 353, 358, 405, 415], "ζ = 1/2": [112, 114, 140, 144, 150, 161, 163, 165, 188, 189, 209, 212, 226, 228, 229, 288, 288, 292, 302, 302, 304, 304, 317, 342, 344, 367, 396]}, "(ζ, ζ, 0)": {"ζ = 0": [0, 0, 0, 5, 5, 23, 23, 35, 41, 170, 170, 171, 171, 245, 247, 275, 275, 291, 291, 291, 294, 358, 359, 368, 368, 408, 457], "ζ = 1/3*": [147, 148, 153, 154, 166, 168, 174, 200, 201, 205, 207, 210, 211, 218, 219, 287, 287, 297, 298, 303, 303, 306, 309, 315, 347, 357, 393], "ζ = 1/2": [112, 114, 140, 144, 150, 161, 163, 165, 188, 189, 209, 212, 226, 228, 229, 288, 288, 292, 302, 302, 304, 304, 317, 342, 344, 367, 396]}, "(0, 0, ζ)": {"ζ = 0": [0, 0, 0, 5, 5, 23, 23, 35, 41, 170, 170, 171, 171, 245, 247, 275, 275, 291, 291, 291, 291, 358, 359, 368, 368, 408, 458], "ζ = 1/4*": [-9, -9, 11, 11, 11, 22, 22, 31, 43, 170, 170, 171, 171, 245, 247, 275, 275, 291, 291, 291, 291, 358, 359, 368, 368, 408, 458], "ζ = 1/2": [-11, -11, 14, 14, 19, 21, 21, 24, 45, 170, 170, 171, 171, 245, 247, 275, 275, 291, 291, 291, 291, 358, 359, 368, 368, 408, 458]}}, "density_of_states": {"bin_width_cm-1": 25, "percent_of_modes": [0, 1, 3, 4, 6, 9, 8, 9, 13, 3, 0, 12, 15, 6, 5, 3, 2, 0, 0], "percent_imaginary": "<0.1"}, "mean_frequency_cm-1": null, "zero_point_energy_meV_per_atom": null, "vibrational_entropy_J_per_K_mol_atoms": null, "isochoric_heat_capacity_J_per_K_mol_atoms": null}, "structure": {"cell": {"a": 3.258, "c": 19.924}, "sites": [["Mo", "1a", 0, 0, 0], ["Mo", "1a", 0, 0, 0.3496], ["Mo", "1b", "1/3", "2/3", 0.6691], ["Se", "1a", 0, 0, 0.5852], ["Se", "1a", 0, 0, 0.7532], ["Se", "1b", "1/3", "2/3", 0.084], ["Se", "1b", "1/3", "2/3", 0.916], ["S", "1b", "1/3", "2/3", 0.2729], ["S", "1b", "1/3", "2/3", 0.4265]], "relaxed_in": "r²SCAN+rVV10", "starting_structure": "a calculated one from the Alexandria database"}, "ground_state": {"method": "r²SCAN+rVV10", "program": "our DFT code", "energy_above_hull_meV_per_atom": 20, "magnetic_order": "none"}, "notes_on_the_results": {"notes": ["There are imaginary modes at 1 of the 4 wavevectors that were calculated. The lowest calculated mode is 11i cm⁻¹ at A. It has 46% of its kinetic energy on Mo, 40% on Se and 14% on S, and moves the atoms mostly perpendicular to c. So the crystal would probably distort at 0 K, unless zero-point motion prevents it. Heat can make such a structure stable, which harmonic phonons can't show.", "The sums over the modes don't count as values, since they need every mode to be real. With every imaginary mode taken as a real one of the same size, the sums over the zone give a mean frequency of 233 cm⁻¹, a zero-point energy of 43.3 meV per atom, and at 298 K an entropy of 26.1 and a heat capacity of 22.2 J/(K·mol of atoms). The lowest gap in the spectrum runs from 247 to 275 cm⁻¹.", "The remaining notes are on the crystal's structure and ground state.", "The crystal lies 20 meV per atom above another structure of this formula, one from our own calculations in space group Cmcm.", "At its size, the gap in r²SCAN+rVV10 is typically 20 to 40% too narrow, by our tests, and can be under half the real one."]}, "run_times": {"this_property": ["Our DFT code, r²SCAN+rVV10 single point, 64 runs: from 28 s (9 atoms, 648 k-points) to 2.0 min (18 atoms, 324 k-points) on 16 vCPUs, summing to 63 min.", "Our DFT code, r²SCAN DFPT permittivity and Born charges with their ground state (9 atoms, 288 k-points, further k-points of its own for the field's response): 33 s on 16 vCPUs (AMD EPYC).", "phonopy, phonon spectrum and thermal properties from given force constants (9 atoms): 2 s on 4 vCPUs (AMD EPYC).", "phonopy, phonon density of states from given force constants (9 atoms): 2 s on 4 vCPUs (AMD EPYC).", "phonopy, phonon dispersion from given force constants (9 atoms): 1 s on 4 vCPUs (AMD EPYC).", "Together these used 17 vCPU-hours."]}}